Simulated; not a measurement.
{"material": "amorphous As₂₁Sb₉S₅₆Se₁₄", "family": "chalcogenide glasses", "design": {"Ge": 0, "As": 21, "Sb": 9, "Si": 0, "Ga": 0, "chalcogens": {"S": 80, "Se": 20}}, "nominal_atomic_percent": {"As": 21, "Sb": 9, "S": 56.0, "Se": 14.0}, "method": "One small cell of this glass, which a learned potential quenched from the melt. r²SCAN-D3 in the DFT code relaxed the atoms without spin, in a cell whose volume the potential had set, and HSE06 was run on the result. A gap lies between a cell's highest filled and lowest empty levels at Γ. The gap without tail states leaves about four orbitals per hundred atoms out of each band. The formation energy is from the elements' crystals, with no correction. The quench is many orders of magnitude faster than any real melt's, and the glass has no hydrogen or pores, so a deposited film may be denser or lighter. This composition may crystallise or unmix when it is really melted. In tests r²SCAN-D3 lowered the potential's resting cells by 20 to 75 meV/atom, so the potential's structures are approximate. No glass with Sb and without Ge was compared with measurements. In such selenides this potential has given Sb four Se at 2.72 Å, where measured Ge–Ga–Sb–Se glasses have three at 2.58 Å, so this network may be its artefact.", "check_against_measurements": "None of these values has been checked against measurements.", "atoms_in_the_cell": {"As": 17, "S": 45, "Sb": 7, "Se": 11}, "shows_crystalline_order": false, "formation_energy_ev_per_atom": -0.051, "relaxation": {"converged": true, "steps": 35, "energy_change_ev": -2.872, "largest_force_left_ev_per_angstrom": 0.052}, "structure_from_the_learned_potential": {"cubic_cell_side_angstrom": 13.052, "positions_angstrom": {"As": [[9.077, 12.594, 11.581], [8.986, 0.806, 6.813], [4.863, 1.219, 9.945], [9.591, 10.695, 5.176], [5.501, 10.903, 10.027], [4.216, 10.99, 0.423], [4.46, 6.758, 9.594], [11.189, 6.998, 7.119], [12.636, 6.663, 4.022], [7.905, 3.651, 4.216], [11.944, 10.288, 11.851], [4.254, 2.002, 6.573], [7.526, 2.755, 11.368], [2.832, 3.641, 12.687], [1.565, 3.979, 9.294], [11.218, 0.436, 5.203], [3.115, 9.341, 3.29]], "S": [[8.818, 3.638, 2.193], [7.297, 5.433, 8.728], [1.745, 5.653, 12.846], [9.873, 0.621, 3.397], [10.527, 8.597, 12.162], [12.423, 2.656, 2.769], [1.891, 5.686, 7.839], [4.165, 8.165, 11.399], [8.753, 11.945, 3.435], [6.036, 3.198, 13.04], [7.476, 11.29, 12.639], [6.245, 2.109, 3.678], [12.924, 12.052, 4.214], [12.097, 2.542, 4.747], [9.631, 8.547, 7.7], [9.735, 6.802, 2.167], [8.447, 11.687, 6.925], [6.603, 12.834, 9.517], [5.418, 2.756, 8.364], [3.648, 12.936, 12.476], [4.22, 7.625, 2.078], [7.215, 9.884, 11.158], [11.67, 9.67, 2.544], [13.021, 5.16, 0.672], [1.778, 6.268, 4.136], [2.19, 8.714, 11.277], [9.84, 5.928, 5.648], [6.62, 5.524, 3.905], [6.073, 1.076, 5.409], [2.503, 0.956, 4.328], [1.454, 12.568, 5.366], [6.024, 8.261, 1.51], [5.048, 12.083, 2.25], [4.101, 4.011, 5.595], [12.878, 8.095, 2.204], [12.413, 8.252, 5.651], [2.068, 10.046, 9.756], [0.683, 1.863, 12.257], [6.7, 7.01, 9.898], [8.114, 9.152, 4.456], [8.815, 4.651, 11.685], [4.86, 10.737, 3.772], [8.764, 1.445, 12.739], [4.876, 4.706, 12.251], [3.321, 12.998, 8.879]], "Sb": [[9.519, 9.081, 1.338], [1.656, 4.284, 5.791], [7.573, 5.82, 1.632], [1.317, 1.2, 2.03], [1.856, 12.39, 10.77], [7.956, 7.429, 6.238], [11.916, 3.46, 12.241]], "Se": [[4.207, 8.243, 7.655], [10.176, 1.151, 8.893], [10.942, 12.13, 13.045], [12.39, 4.668, 9.974], [2.104, 10.509, 1.443], [12.014, 12.674, 8.932], [11.104, 10.613, 9.569], [3.049, 3.118, 1.946], [5.874, 9.882, 7.834], [9.355, 5.049, 9.562], [1.003, 2.286, 7.711]]}}, "structure_relaxed_by_dft": {"cubic_cell_side_angstrom": 13.052, "positions_angstrom": {"As": [[9.213, 12.71, 11.445], [9.174, 0.565, 6.698], [4.504, 1.332, 9.993], [9.603, 10.493, 5.248], [5.367, 11.042, 9.56], [4.658, 10.82, 0.465], [4.337, 6.73, 9.365], [11.206, 7.171, 7.513], [12.608, 6.967, 4.323], [8.014, 3.519, 4.441], [12.025, 10.332, 11.846], [3.91, 2.105, 6.58], [7.691, 2.66, 11.499], [2.773, 3.912, 12.606], [1.195, 3.935, 8.95], [11.423, 0.418, 4.992], [3.489, 9.455, 3.552]], "S": [[8.738, 3.676, 2.341], [7.013, 5.052, 8.963], [1.443, 5.757, 12.719], [10.136, 0.034, 3.172], [10.663, 8.548, 12.081], [12.422, 2.027, 2.256], [1.335, 5.728, 7.561], [3.85, 8.022, 11.2], [8.518, 12.073, 3.955], [6.152, 3.139, 0.105], [7.575, 11.246, 12.093], [6.432, 1.941, 4.017], [0.007, 11.987, 4.167], [12.243, 2.418, 4.24], [9.456, 8.469, 8.147], [9.693, 6.701, 1.615], [8.921, 11.518, 7.271], [6.115, 0.036, 8.962], [4.555, 3.036, 8.549], [4.021, 12.615, 12.294], [4.605, 7.52, 3.049], [7.325, 10.163, 10.378], [11.368, 9.778, 2.526], [12.842, 5.162, 0.668], [1.785, 6.748, 4.322], [1.908, 8.529, 10.743], [9.915, 5.797, 6.227], [6.796, 5.48, 4.378], [6.07, 1.314, 5.915], [2.474, 1.091, 4.182], [1.786, 12.369, 5.011], [6.174, 8.016, 1.784], [5.055, 12.24, 2.18], [3.93, 4.038, 5.476], [12.839, 8.391, 2.526], [12.168, 8.528, 5.917], [2.068, 10.277, 9.683], [1.21, 2.346, 12.087], [6.542, 6.946, 9.767], [8.112, 8.932, 4.737], [8.982, 4.517, 11.63], [5.372, 10.819, 3.597], [8.662, 1.249, 12.959], [5.946, 5.128, 0.234], [2.613, 0.357, 9.215]], "Sb": [[9.423, 9.08, 1.096], [1.466, 4.441, 5.438], [7.49, 5.854, 2.063], [1.712, 1.081, 1.813], [1.826, 12.232, 11.216], [7.937, 7.291, 6.618], [11.985, 3.385, 12.214]], "Se": [[3.962, 8.263, 7.499], [10.471, 1.287, 8.595], [10.966, 12.154, 12.992], [12.188, 4.722, 10.026], [2.56, 10.042, 1.418], [12.176, 12.666, 8.768], [11.152, 10.713, 9.606], [3.046, 3.293, 1.87], [5.73, 9.8, 7.476], [9.158, 4.817, 9.397], [0.571, 2.384, 7.257]]}}, "run_times": ["a learned potential's quench at 0.5 K/ps in LAMMPS, 4 melts to a run, 4 runs (400 atoms): 4,564 to 4,635 s each on 4 vCPUs (Intel Xeon).", "a learned potential's quench of 6 small cells in LAMMPS (80 atoms): 272 s on 4 vCPUs (AMD EPYC).", "r²SCAN-D3 relaxation, 6 runs (79 to 81 atoms): 112 to 222 s each on 16 vCPUs (AMD EPYC, Intel Xeon).", "r²SCAN-D3 single point, 6 runs (79 to 81 atoms): 8 to 11 s each on 16 vCPUs (AMD EPYC, Intel Xeon).", "HSE06 single point, 6 runs (79 to 81 atoms): 18 to 44 s each on 16 vCPUs (AMD EPYC, Intel Xeon)."]}